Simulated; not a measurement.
{"formula": "PtAu2Zn3", "space_group": "C2/c", "property": "electric field gradients and quadrupole couplings", "method": {"name": "r²SCAN", "program": "dft", "known_error": "These runs use's own PAW data, which differ from the ground state's."}, "notes": ["The gradients are for atoms at rest. Vzz is the tensor's principal value of largest size. A coupling is the size of eQVzz/h, for the isotope's tabulated quadrupole moment Q (Stone, IAEA, INDC(NDS)-0833, 2021). A site's number counts its element's sites in the structure's order.", "Spin–orbit coupling is left out, which can move the gradients at and beside Pt and Au. In our tests it moved some heavy elements' by next to nothing, and Bi's in Bi₂Se₃ by over half.", "We haven't compared a gradient at Pt with measurement, so the known error doesn't cover it."], "caution": "Some of these results are doubtful; see the notes after them.", "values": {"sites": {"Pt": {"Vzz_1e21_V_per_m2": -11.7, "asymmetry": 0.1}, "Au": {"Vzz_1e21_V_per_m2": -15.1, "asymmetry": 0.26, "Vzz_axis": "at 82° to its shortest bond (to Zn)", "isotope": "197Au", "quadrupole_coupling_size_MHz": 200, "highest_NQR_line_MHz": 101}, "Zn1": {"Vzz_1e21_V_per_m2": 4.0, "asymmetry": 0.53, "isotope": "67Zn", "quadrupole_coupling_size_MHz": 11.8, "highest_NQR_line_MHz": 3.37}, "Zn2": {"Vzz_1e21_V_per_m2": 2.74, "asymmetry": 0.8, "isotope": "67Zn", "quadrupole_coupling_size_MHz": 8.09, "highest_NQR_line_MHz": 2.21}}}, "structure": {"cell": {"a": 13.826, "b": 5.33, "c": 5.013, "beta": 97.34}, "sites": [["Pt", "4e", 0, 0.141, 0.25], ["Au", "8f", 0.1707, 0.3779, 0.0983], ["Zn", "4e", 0, 0.6381, 0.25], ["Zn", "8f", 0.1571, 0.1176, 0.5881]], "relaxed_in": "r²SCAN", "starting_structure": "a calculated one from the Alexandria database"}, "ground_state": {"method": "r²SCAN", "program": "dft", "energy_above_hull_meV_per_atom": 50, "magnetic_order": "none"}, "notes_on_the_results": {"notes": ["By Löwdin's projections in the DFT code, Au's d orbitals hold 9.78 electrons, and dxy + dx²−y² − (dxz + dyz)/2 − dz² is 0.00, with z along the axis of Vzz. These counts move charge from anions to cations, so they compare only between sites with like neighbours, and to about 0.03 electron. A positive imbalance makes Vzz more positive, but uneven p orbitals, which aren't counted, often outweigh it.", "The gradient at Pt is what is left of large parts that cancel.", "The gradient at Au is less sure than the known error says. Those of linear gold(I) were 11 to 38% too small, and those of square-planar gold(III) up to 1.9 mm/s off, most of all where the measured one is near zero.", "At Pt, Zn1 and Zn2, a coarser mesh of k-points may change the gradient by up to a quarter, or by 0.04 × 10²¹ V/m² where it is small."]}, "run_times": {"this_property": ["r²SCAN single point with electric field gradients (12 atoms, 1,056 k-points): 25 s on 16 vCPUs (Intel Xeon).", "r²SCAN single point with electric field gradients on a coarser k-mesh as a check (12 atoms, 480 k-points): 83 s on 4 vCPUs (Intel Xeon).", "r²SCAN single point (12 atoms, 480 k-points): 25 s on 16 vCPUs (Intel Xeon).", "Together these used 19 vCPU-minutes."]}}